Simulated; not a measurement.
{"film": "Pt", "face": "Pt(111)", "precursor": "PtF6", "co_reactants": ["NH3"], "about": "A calculated cycle of thermal atomic layer deposition (ALD), in growth on one face of the film itself, so it says nothing of nucleation on another material. Its values are calculated, and use a measurement only where they say so. The precursor and the process may never have been tried, and volatility wasn't calculated. * marks an adsorbed species, (g) a gas and (s) a solid. Formulas show which atoms are joined, and no multiple bonds.", "caveat": "In rev-vdW-DF2's tests of this slab with Cl, CO and an adatom, a finer k-mesh than the energies' moved an energy of adsorption by up to 0.02 eV (1.5%), a wider cell (where the site was the same) by 0.03 eV (1.7%), and more held layers by 0.04 eV (2.7%), where the percentages are of those energies' mean size.", "series": ["Thermal ALD on Pt(111) with NH3, in which the metal's precursor changes", "Thermal ALD on Pt(111) from PtF6, in which the co-reactant changes", "Thermal ALD from PtF6 and NH3, in which the film or its face changes"], "conditions": "PtF6 at 10 Pa for 2 s, then NH3 at 100 Pa for 10 s, each followed by 5 s in vacuum.", "method": {"slab": "The slab was cut from the crystal at rev-vdW-DF2's lattice (a = 3.954 Å), and is 6.8 Å thick, with its lowest 50% of atoms held.", "dft": "Plane-wave PAW DFT in our DFT code. Each adsorbed fragment and each step was calculated alone on a slab about 11 to 14 Å wide. Learned potentials proposed poses and paths, and rev-vdW-DF2 gave the structures and the adsorbates' harmonic vibrations. r²SCAN+rVV10, optB88-vdW and RPBE are single points on those. optB88-vdW is close kin to rev-vdW-DF2, so their agreement shows little. RPBE has no dispersion, and can leave a molecule unbound on those structures, which acts as a false barrier to its landing, so its kinetics means little for bulky precursors.", "network": "The steps were listed by rule: the loss of each ligand, the scissions of small fragments, chosen transfers of H and of ligands, and the ways to volatile products. A step outside that list may be faster. A metal complex or silane that any of our cycles doses is taken only in the pose in which it lands, even where a step makes it on the face. Some have a form that is lower by 0.2 to about 2 eV, so such a step can be far too slow.", "rates": "Harmonic transition-state theory, on the adsorbates' own modes less a saddle's lowest, with those under 50 cm⁻¹ raised to that, and ideal gases with their full entropy. There's no tunnelling, and equivalent paths count once. Diffusion and a molecule's landing in its adsorbed state are assumed to have no barrier. An atom joins or leaves a solid, with no barrier, as a bare adatom. On a flat face a lone one usually lies well above the solid, so the last ligand may leave more easily at a real step or island. A metal atom can also do so with one of the face's O, as at a kink, and in a further run with one halogen. Either can give etching, which may or may not be real. Where DFT's layers of a compound film's own elements, or of Al or Zn, gather into islands, atoms also pass straight between those and the solids, which can speed etching as well as growth, though a step's values are a lone adatom's. Other atoms first have to leave theirs.", "simulation": "Our own mean-field rate equations, with 15 sites a nm² and nothing fitted to measurements, ran from the clean face for up to 100 cycles. Residues can go on building up for thousands, so even a growth that isn't marked as still changing may later fall, or stop. By-products never return, one with a metal, Si or B but no C or H leaves no faster than its vapour pressure in that functional allows (where it isn't also a reactant, and the calculated solids and 100 Pa of O2 can make it up; RPBE's is often many powers of ten above the others', and can give false etching), and the face keeps its structure. In a cycle, residues stay on top and block the face, and a solid that their chemical potentials favour is only noted. The precursor was also run by itself, on the steps that all its cycles on this face share, and once more with its metal's carbides, nitrides, oxides and phosphides free to grow and one atomic layer of the film within reach. Any carbon of its own can also become graphite, with no barrier, in a third such run, and in no other. In those three its own O, and its N except on a nitride, are crowded as its other fragments are. No other solid has a surface of its own, so the model can miss the growth of an oxide that ends a real window. The cycles ended sooner only where they repeated exactly, or were very slow to integrate. Any others are marked as still changing if their deposit varied by over 5% plus 0.005 atoms a nm² in the last 30, unless they swing. A swing's mean can depend on the time steps. Bare foreign adatoms that are under 1e-20 a site name no solid, unless the face also holds islands of them, or bare carbon chains.", "crowding": "A fragment's binding weakens as in DFT's layers of it, or of one with the same two or more atoms other than H, and steeply beyond the densest, which a small cell can make too sharp for a large ligand. Any other, and NH3, is raised by the layer's spreading pressure times its van der Waals footprint, and if it's volatile by at most its binding. Any attraction in DFT's layers is left out, unless single atoms gather into islands. A gas with a calculated vapour pressure counts as volatile above 1e-4 Pa, a sharp switch that can itself start or stop the growth. Only this cycle's own layers lend their curves, so another cycle on this face may crowd the same fragment differently. A molecule that may lie on top of the layer takes almost no room, so one that evaporates slowly can pile up past a layer. A metal complex's saddle is raised as its reactants are, and any other by the mean of its two sides. There are no hydrogen bonds between unlike species, so NH3 and H2O are hindered too much. In 5678 of our rev-vdW-DF2 calculations of a fragment or a saddle in a layer of another, made after this rule was chosen, the mean rise was 0.52 eV, and 0.80 eV by this rule, whose mean error was 0.50 eV (77% of the rises' mean size). 40% of those layers were of O, CO, Cl or F, and 75% on pure metals. A full layer can jam, since a step's products need their whole size in it, which can give a false lack of growth. Growth can be very sensitive to those sizes: making one residue 7% smaller cut one cycle's a hundredfold, and giving fragments that differ only in H their own sizes, in place of one, moved some onsets by over 200 K, in several functionals alike. The model also assumes that H crowds only H, that bare metal atoms crowd only each other, that a co-reactant's own O, N, halogen, Si, B, Al or Zn species crowd only each other (but for O beside a halide or oxide precursor), and that all the rest crowd each other. In DFT's layers those groups do crowd each other. The assumption stands in for a real layer's defects and for reactions on top of it, so the groups' amounts can add up to more than a real face holds. One further run has a single group."}, "checks_against_measurements": ["This model missed our pass mark against published processes (70% of each outcome right, and temperatures within 50 K, better than guessing their median and 75% in order). So did an earlier version, whose cases guided its changes. It ran at its own doses, on flat faces, and is fitted to no case, but wasn't built blind to any. Growth counted, self-limited or not, at any temperature that the paper tried, unless one foreign solid stayed favoured. The figures are rev-vdW-DF2's. Its new cases are too few for a pass. Of 6 processes that grew the metal, it grew it in 3, but all of those are just old cases with one more dose. In 6 that grew an oxide or a nitride, it grew no metal, but nothing else either. For 7 precursors, its temperatures of decomposition were a mean 219 K from the published ones (42% of the absolute temperature; +162 K with its sign), or 120 K (23%; +40 K) if their carbon can become graphite, against 85 K for guessing their median. Many of the published ones are only upper bounds, and one is disputed. On the old cases, which are no test of the changes, it grew the metal in 19 of the 24 that did (RPBE in 4, and rev-vdW-DF2 in 2 if every adsorbate crowds every other), and wrongly in 3 of the 11 that didn't. It was off by 78 K (16%; +58 K) in 18 lowest reported temperatures of growth, against 47 K for guessing, and by 267 K (50%; +255 K) in 8 of decomposition, or 126 K (24%; +37 K) with graphite, against 86 K. Temperatures outside 50 to 650 °C count as those ends, and without graphite 9 of the 15 precursors didn't decompose below 650 °C. Most of the processes that grew the metal burn the ligands of Ru, Rh or Ir, and none confirms the model's growth from a chloride, or of a silicide or an aluminide.", "The model also missed our pass mark on published processes for Co, Cu, Ni, Pt, W and four nitrides, with no silicide or aluminide among them. They were listed beforehand, but the model was then changed after runs on closely related cycles, and a few weren't calculated. In rev-vdW-DF2 it grew the metal in 13 of 15 that did (7 if every adsorbate crowds every other, and 4 in RPBE), though two of those were only a Cu precursor's own decomposition. The count stayed at 13 until more of nitrogen's steps were added, which made it 14, but that came after these results had been seen, so the gain is no test. It grew the metal in just 2 of 12 more that had been set aside as poorer tests. It grew a conducting nitride in 2 of 10 that did, and only from 450 °C. Of 28 that gave an oxide, another nitride or nothing, it wrongly grew the conductor in 11 (4 with that crowding), and nothing in 14. With O₂ or O₃ as the only co-reactant, all 12 processes of Co, Cu, Ni and W really gave oxides, but it gave the metal in 7. It was off by a mean 122 K (23% of the absolute temperature; +89 K with its sign) in 11 lowest reported temperatures of growth, most of all on the nitrides, against 79 K for guessing their median. In 11 temperatures of decomposition, many only bounds and none on Cu or Ni, it was off by 264 K (51%; +264 K), or 135 K (26%; +84 K) with graphite, against 66 K. Those figures count as 650 °C the 2 that didn't grow below that, and the 7 that didn't decompose (1 with graphite).", "Against the tabulated enthalpies of 26 whole reactions of 12 precursors (halides, carbonyls and RuO₄), for each molecule of precursor, the mean absolute error was 1.57 eV (47% of the mean size) in rev-vdW-DF2, 1.59 (47%) in r²SCAN+rVV10, 1.94 (57%) in optB88-vdW and 1.76 (52%) in RPBE. Every one was too far uphill in every method, so the methods' spread doesn't show this error. VASP repeated three of them in all but RPBE, and was a further 0.05 to 0.36 eV uphill (2% to 13% of the error). In rev-vdW-DF2, 93 differences between them of over 0.3 eV (5.1 on average) were 15% off, and 95% had the right sign. So rev-vdW-DF2 missed our pass mark (0.5 eV and 15%). For 3 that burn two precursors' ligands, the mean absolute error was 5.53 eV (8.9% of the mean size) in rev-vdW-DF2, 4.46 (7.1%) in r²SCAN+rVV10, 5.67 (9.1%) in optB88-vdW and 4.88 (7.8%) in RPBE. So rev-vdW-DF2 missed our pass mark (the same).", "Against 15 barriers of small molecules on Ru, Rh, Ir and NiAl, derived from measurements (three are those of functionals that match molecular beams, one of them RPBE), the mean absolute error was 0.41 eV (46% of the mean size) in rev-vdW-DF2, 0.50 (55%) in r²SCAN+rVV10, 0.35 (39%) in optB88-vdW and 0.16 (18%) in RPBE. On average rev-vdW-DF2 put the 7 from the gas 0.56 eV (77%) too low, the 5 splittings on the surface 0.29 eV (31%) too low and the 3 recombinations 0.28 eV (22%) too high. In rev-vdW-DF2, 29 differences between them of over 0.2 eV (0.87 on average) were 58% off, and 86% had the right sign. So rev-vdW-DF2 missed our pass mark (0.2 eV and 25%, with differences under 50% off and 85% right in sign). RPBE met it. Trends between faces are barely tested. No measured case had a halogen, a precursor or a large ligand, or was on Mo or a silicide.", "Against 9 binding energies of H, O and small molecules on Ru, Rh and Ir, derived from measurements, the mean absolute error was 0.33 eV (29% of the mean size) in rev-vdW-DF2, 0.49 (43%) in r²SCAN+rVV10, 0.33 (29%) in optB88-vdW and 0.29 (25%) in RPBE. In rev-vdW-DF2, all of them were too strong. RPBE's error is mostly that of NH₃ and two alkanes, which it binds too weakly or not at all. In rev-vdW-DF2, 7 differences between them of over 0.2 eV (0.61 on average) were 25% off, and 100% had the right sign. So rev-vdW-DF2 missed our pass mark (0.2 eV and 25%, with differences under 50% off and 85% right in sign). Trends between faces are barely tested. No measured case had a halogen, a precursor or a large ligand, or was on Mo or a compound."], "this_network": {"fragments": 22, "steps": {"with a saddle": 26, "with an estimated top": 4, "dropped, since a fragment of theirs falls apart by itself": 1}, "layers": 6}, "how_steps_are_given": "Each functional's list is the reaction energy and the barrier (electronic, in eV), and log10 of the rate constant per second at 200, 300 and 400 °C. All are for the bare face, and count from reactants that lie apart, so crowding changes them. A rate is the constant times each reactant's coverage, and a landing's is for one site at its dose's pressure. The bonds and the prefactor are rev-vdW-DF2's, and the prefactor goes with the electronic barrier at 300 °C. The lists of fastest steps rank only scissions, chosen transfers and desorption, and not additions or most other reverse steps, which may be faster.", "cycle": {"simulation": "rev-vdW-DF2's at 125 °C", "outcome": "self-limited growth", "its last cycle's balance for each Pt atom, to two figures, without traces but with side reactions, which an endless supply of gas can make huge": "13 PtF6(g) + 9.8 NH3(g) → Pt(s) + 12 PtF4(g) + 4.9 N2(g) + 29 HF(g)", "doubt": "For its gases to leave at 125 °C, the model's crowding has to weaken their binding: PtF4's by at least 1.3 eV. On a real face they may stay, or react in another way.", "route": "One closed route along that cycle's net flows, for one unit of Pt. Others run beside it, so its net reaction needn't be the balance.", "net": {"reaction": "PtF6(g) + 2 NH3(g) → Pt(s) + N2(g) + 6 HF(g)", "electronic energy, and free energy at 200, 300 and 400 °C with each gas at 1 bar, in eV": {"rev-vdW-DF2": [-6.89, -9.72, -10.26, -10.81], "r²SCAN+rVV10": [-6.79, -9.62, -10.16, -10.71], "optB88-vdW": [-6.72, -9.55, -10.09, -10.63], "RPBE": [-6.97, -9.8, -10.34, -10.88]}, "agreement": "The functionals agree on the sign at 300 °C, where they differ by up to 0.25 eV, or 2% of its mean size.", "by_other_methods": {"about": "Enthalpy at 298 K, partly from measurement. The gases and the solid's free atoms are in each method, in Gaussians, with rev-vdW-DF2's vibrations. The atoms condense by their elements' measured enthalpies of sublimation (CRC Handbook, 2000), and a compound forms from its elements in rev-vdW-DF2. It has no spin–orbit coupling, whose lowering of a heavy atom would put deposition further downhill. No rate or simulation uses it. Against the tabulated enthalpies of 12 reductions of gaseous halides and oxides by H₂, the mean absolute error was 0.46 eV (20% of the mean size) in ωB97M-V, 0.55 (23%) in ωB97M(2) and 0.35 (15%) in CCSD(T). So ωB97M-V missed our pass mark (0.5 eV and 15%). On the 26 reactions by which the slabs' methods were checked, the mean absolute error was 0.72 eV (21% of the mean size) in ωB97M-V, 0.85 (25%) in ωB97M(2) and 0.32 (9.4%) in CCSD(T). On the 3 that burn ligands, the mean absolute error was 1.68 eV (2.7% of the mean size) in ωB97M-V, 1.68 (2.7%) in ωB97M(2) and 0.32 (2.1%) in CCSD(T) (on the 1 that gave a value). No scored case had Rh or Ir.", "enthalpy_at_25_°C_eV": {"CCSD(T)": -10.56, "ωB97M-V": -10.1, "ωB97M(2)": -9.75}}}, "doses": [{"dose": "PtF6", "sum": "PtF6(g) → PtF6*", "steps": [{"step": "PtF6(g) → PtF6*", "rev-vdW-DF2": [-3.24, 0.0, 3.7, 3.6, 3.6], "r²SCAN+rVV10": [-4.02, 0.0, 3.7, 3.6, 3.6], "optB88-vdW": [-3.43, 0.0, 3.7, 3.6, 3.6], "RPBE": [-2.19, 0.0, 3.7, 3.6, 3.6]}]}, {"dose": "NH3", "sum": "PtF6* + 2 NH3(g) → Pt(s) + N2(g) + 6 HF(g)", "steps": [{"step": "PtF6* → PtF5* + F*", "rev-vdW-DF2": [-0.27, 0.89, 3.9, 5.5, 6.7], "r²SCAN+rVV10": [-0.34, 0.94, 3.4, 5.1, 6.4], "optB88-vdW": [-0.25, 0.87, 4.1, 5.7, 6.9], "RPBE": [0.0, 0.94, 3.4, 5.1, 6.4], "bonds_at_the_saddle": "Pt–F 2.61 Å", "log10_prefactor": 13.4}, {"step": "PtF5* → PtF4* + F*", "rev-vdW-DF2": [-0.47, 0.52, 7.6, 8.5, 9.2], "r²SCAN+rVV10": [-0.53, 0.6, 6.8, 7.9, 8.6], "optB88-vdW": [-0.47, 0.52, 7.6, 8.6, 9.2], "RPBE": [-0.43, 0.59, 6.8, 7.9, 8.7], "bonds_at_the_saddle": "Pt–F 2.41 Å", "log10_prefactor": 13.1}, {"step": "PtF4* → PtF3* + F*", "rev-vdW-DF2": [-0.02, 0.63, 6.2, 7.3, 8.2], "r²SCAN+rVV10": [0.02, 0.65, 6.0, 7.2, 8.0], "optB88-vdW": [0.05, 0.69, 5.6, 6.9, 7.8], "RPBE": [-0.09, 0.68, 5.6, 6.9, 7.8], "bonds_at_the_saddle": "Pt–F 2.40 Å", "log10_prefactor": 12.9}, {"step": "PtF3* → PtF2* + F*", "rev-vdW-DF2": [0.32, 0.92, 3.0, 4.7, 5.9], "r²SCAN+rVV10": [0.26, 0.87, 3.6, 5.2, 6.3], "optB88-vdW": [0.32, 0.91, 3.2, 4.8, 6.0], "RPBE": [0.42, 1.13, 0.8, 2.9, 4.3], "bonds_at_the_saddle": "Pt–F 2.33 Å", "log10_prefactor": 12.8}, {"step": "PtF2* → PtF* + F*", "rev-vdW-DF2": [-0.01, 0.28, 10.3, 10.8, 11.2], "r²SCAN+rVV10": [0.13, 0.45, 8.5, 9.3, 9.9], "optB88-vdW": [0.04, 0.3, 10.1, 10.7, 11.1], "RPBE": [-0.24, 0.06, 12.6, 12.7, 12.8], "bonds_at_the_saddle": "Pt–F 2.04 Å", "log10_prefactor": 13.3}, {"step": "NH3(g) → NH3*", "times": "2", "rev-vdW-DF2": [-1.19, 0.0, 5.3, 5.2, 5.2], "r²SCAN+rVV10": [-1.36, 0.0, 5.3, 5.2, 5.2], "optB88-vdW": [-1.17, 0.0, 5.3, 5.2, 5.2], "RPBE": [-0.62, 0.0, 5.3, 5.2, 5.2]}, {"step": "PtF* → Pt* + F*", "rev-vdW-DF2": [0.92, 1.09, 0.8, 2.8, 4.2], "r²SCAN+rVV10": [0.82, 0.95, 2.2, 4.0, 5.2], "optB88-vdW": [0.91, 1.08, 0.9, 2.9, 4.3], "RPBE": [1.07, 1.33, -1.8, 0.7, 2.4], "bonds_at_the_saddle": "Pt–F 4.72 Å", "log10_prefactor": 12.4}, {"step": "Pt* → Pt(s)", "reaction_energy_eV": {"rev-vdW-DF2": -1.16, "r²SCAN+rVV10": -1.13, "optB88-vdW": -1.11, "RPBE": -1.03}}, {"step": "NH3* + F* → NH2* + HF*", "times": "4", "rev-vdW-DF2": [0.07, 0.53, 7.6, 8.5, 9.1], "r²SCAN+rVV10": [0.14, 0.65, 6.4, 7.4, 8.2], "optB88-vdW": [0.12, 0.53, 7.7, 8.5, 9.1], "RPBE": [0.01, 0.43, 8.8, 9.4, 9.9], "bonds_at_the_saddle": "N–H 1.83 Å, H–F 0.96 Å", "log10_prefactor": 13.2}, {"step": "2 NH2* → NH3* + NH*", "rev-vdW-DF2": [-0.66, 0.44, 9.9, 10.5, 10.9], "r²SCAN+rVV10": [-0.67, 0.53, 8.9, 9.6, 10.2], "optB88-vdW": [-0.66, 0.42, 10.0, 10.6, 11.0], "RPBE": [-0.72, 0.34, 10.9, 11.4, 11.7], "bonds_at_the_saddle": "N–H 1.24 Å, H–N 1.34 Å", "log10_prefactor": 14.3}, {"step": "NH2* + NH* → NH3* + N*", "rev-vdW-DF2": [-0.21, 0.96, 4.4, 6.0, 7.1], "r²SCAN+rVV10": [-0.16, 1.11, 2.9, 4.7, 6.0], "optB88-vdW": [-0.23, 0.93, 4.8, 6.3, 7.4], "RPBE": [-0.38, 0.83, 5.8, 7.2, 8.1], "bonds_at_the_saddle": "N–H 1.17 Å, N–H 1.57 Å", "log10_prefactor": 14.5}, {"step": "NH2* + N* → NH2N*", "rev-vdW-DF2": [0.54, 1.6, -2.9, 0.0, 2.1], "r²SCAN+rVV10": [0.73, 1.86, -5.6, -2.2, 0.2], "optB88-vdW": [0.5, 1.54, -2.2, 0.6, 2.6], "RPBE": [0.38, 1.44, -1.2, 1.4, 3.3], "bonds_at_the_saddle": "N–N 2.29 Å", "log10_prefactor": 14.1}, {"step": "NH2N* → NHN* + H*", "rev-vdW-DF2": [0.05, 0.89, 5.7, 7.1, 8.0], "r²SCAN+rVV10": [0.0, 1.02, 4.3, 5.9, 7.0], "optB88-vdW": [0.08, 0.85, 6.2, 7.4, 8.3], "RPBE": [0.03, 0.72, 7.6, 8.6, 9.3], "bonds_at_the_saddle": "N–H 1.51 Å", "log10_prefactor": 14.9}, {"step": "NHN* → N2* + H*", "rev-vdW-DF2": [-0.96, 0.76, 6.1, 7.5, 8.4], "r²SCAN+rVV10": [-1.05, 0.88, 4.9, 6.5, 7.6], "optB88-vdW": [-0.96, 0.72, 6.6, 7.9, 8.8], "RPBE": [-1.13, 0.59, 7.9, 9.0, 9.7], "bonds_at_the_saddle": "N–H 1.05 Å", "log10_prefactor": 14.2}, {"step": "N2* → N2(g)", "rev-vdW-DF2": [0.31, 0.31, 12.4, 12.8, 13.1], "r²SCAN+rVV10": [0.45, 0.45, 10.9, 11.6, 12.1], "optB88-vdW": [0.28, 0.28, 12.8, 13.1, 13.1], "RPBE": [-0.15, 0.0, 13.0, 13.1, 13.1], "log10_prefactor": 15.6}, {"step": "F* + H* → HF*", "times": "2", "rev-vdW-DF2": [-0.49, 0.27, 9.8, 10.3, 10.7], "r²SCAN+rVV10": [-0.3, 0.38, 8.5, 9.3, 9.8], "optB88-vdW": [-0.53, 0.24, 10.1, 10.5, 10.8], "RPBE": [-0.74, 0.28, 9.7, 10.2, 10.6], "bonds_at_the_saddle": "F–H 1.50 Å", "log10_prefactor": 12.6}, {"step": "HF* → HF(g)", "times": "6", "rev-vdW-DF2": [0.17, 0.17, 11.4, 11.6, 11.7], "r²SCAN+rVV10": [0.24, 0.24, 10.7, 11.0, 11.2], "optB88-vdW": [0.19, 0.19, 11.2, 11.4, 11.5], "RPBE": [0.03, 0.03, 12.9, 12.9, 12.8], "log10_prefactor": 13.1}]}]}, "competing_reactions": {"fastest_steps_of_each_reactant_and_ligand": {"PtF6*": [{"step": "PtF6* + H* → PtF5* + HF*", "note": "Its top isn't a converged saddle, but is held where a learned potential's was.", "rev-vdW-DF2": [-0.76, 0.47, 8.3, 9.1, 9.7], "r²SCAN+rVV10": [-0.64, 0.62, 6.7, 7.8, 8.6], "optB88-vdW": [-0.78, 0.45, 8.5, 9.3, 9.9], "RPBE": [-0.73, 0.44, 8.6, 9.4, 9.9], "log10_prefactor": 13.3}, {"step": "PtF6* → PtF5* + F*", "values": "as above"}, {"step": "PtF6* → PtF6(g)", "rev-vdW-DF2": [3.24, 3.24, -16.8, -11.0, -6.9], "r²SCAN+rVV10": [4.02, 4.02, -25.1, -17.8, -12.7], "optB88-vdW": [3.43, 3.43, -18.8, -12.6, -8.3], "RPBE": [2.19, 2.19, -5.6, -1.7, 1.0], "log10_prefactor": 17.5}], "NH3*": [{"step": "NH3* + F* → NH2* + HF*", "values": "as above"}, {"step": "NH3* → NH3(g)", "rev-vdW-DF2": [1.19, 1.19, 3.8, 5.8, 7.1], "r²SCAN+rVV10": [1.36, 1.36, 2.0, 4.2, 5.8], "optB88-vdW": [1.17, 1.17, 4.1, 6.0, 7.3], "RPBE": [0.62, 0.62, 9.9, 10.8, 11.4], "log10_prefactor": 16.2}, {"step": "NH3* + NH* → 2 NH2*", "rev-vdW-DF2": [0.66, 1.1, 1.7, 3.4, 4.7], "r²SCAN+rVV10": [0.67, 1.21, 0.5, 2.5, 3.9], "optB88-vdW": [0.66, 1.09, 1.8, 3.5, 4.8], "RPBE": [0.72, 1.06, 2.1, 3.8, 5.0], "bonds_at_the_saddle": "N–H 1.24 Å, H–N 1.34 Å", "log10_prefactor": 13.1}, {"step": "NH3* → NH2* + H*", "rev-vdW-DF2": [0.56, 1.38, -0.3, 2.0, 3.5], "r²SCAN+rVV10": [0.44, 1.41, -0.7, 1.6, 3.3], "optB88-vdW": [0.65, 1.38, -0.3, 1.9, 3.5], "RPBE": [0.75, 1.41, -0.6, 1.7, 3.3], "bonds_at_the_saddle": "N–H 1.88 Å", "log10_prefactor": 14.1}]}, "the_precursor_alone": {"about": "One dose and purge of the precursor on the clean face at 400 °C, in rev-vdW-DF2's simulation.", "gases_given_off_less_taken_up_per_nm2": {"PtF6(g)": -9.5, "PtF4(g)": 8.7, "PtF5(g)": 1.8, "F2(g)": 0.99, "F(g)": 0.069}, "left_on_each_nm2": {"PtF3*": 2.5, "F*": 1.5, "PtF4*": 0.61, "PtF*": 0.083}, "doubt": "For its gases to leave at 400 °C, the model's crowding has to weaken their binding: F2's by at least 1.7 eV. On a real face they may stay, or react in another way.", "one_of_its_routes": "1/4 Pt(s) + PtF6(g) → PtF5(g) + 1/4 PtF4(g)", "steps": [{"step": "PtF6(g) → PtF6*", "values": "as above"}, {"step": "PtF6* → PtF5* + F*", "values": "as above"}, {"step": "PtF5* → PtF5(g)", "rev-vdW-DF2": [3.57, 3.57, -19.2, -12.8, -8.3], "r²SCAN+rVV10": [4.24, 4.24, -26.5, -18.8, -13.4], "optB88-vdW": [3.69, 3.69, -20.6, -13.9, -9.3], "RPBE": [2.23, 2.23, -5.0, -1.1, 1.7], "log10_prefactor": 18.6}, {"step": "Pt(s) → Pt*", "times": "1/4", "reaction_energy_eV": {"rev-vdW-DF2": 1.16, "r²SCAN+rVV10": 1.13, "optB88-vdW": 1.11, "RPBE": 1.03}}, {"step": "Pt* + F* → PtF*", "times": "1/4", "rev-vdW-DF2": [-0.92, 0.17, 10.7, 11.0, 11.2], "r²SCAN+rVV10": [-0.82, 0.13, 11.1, 11.4, 11.5], "optB88-vdW": [-0.91, 0.17, 10.7, 11.0, 11.2], "RPBE": [-1.07, 0.26, 9.8, 10.3, 10.6], "bonds_at_the_saddle": "Pt–F 4.72 Å", "log10_prefactor": 12.5}, {"step": "PtF* + F* → PtF2*", "times": "1/4", "rev-vdW-DF2": [0.01, 0.29, 9.1, 9.6, 10.0], "r²SCAN+rVV10": [-0.13, 0.33, 8.7, 9.3, 9.7], "optB88-vdW": [-0.04, 0.26, 9.4, 9.9, 10.2], "RPBE": [0.24, 0.31, 8.9, 9.5, 9.9], "bonds_at_the_saddle": "Pt–F 2.04 Å", "log10_prefactor": 12.2}, {"step": "PtF2* + F* → PtF3*", "times": "1/4", "rev-vdW-DF2": [-0.32, 0.6, 6.1, 7.2, 8.0], "r²SCAN+rVV10": [-0.26, 0.61, 6.0, 7.1, 7.9], "optB88-vdW": [-0.32, 0.59, 6.2, 7.3, 8.0], "RPBE": [-0.42, 0.71, 4.9, 6.2, 7.2], "bonds_at_the_saddle": "Pt–F 2.33 Å", "log10_prefactor": 12.5}, {"step": "PtF3* + F* → PtF4*", "times": "1/4", "rev-vdW-DF2": [0.02, 0.65, 5.4, 6.6, 7.4], "r²SCAN+rVV10": [-0.02, 0.63, 5.6, 6.8, 7.6], "optB88-vdW": [-0.05, 0.64, 5.6, 6.7, 7.6], "RPBE": [0.09, 0.77, 4.1, 5.5, 6.6], "bonds_at_the_saddle": "Pt–F 2.40 Å", "log10_prefactor": 12.3}, {"step": "PtF4* → PtF4(g)", "times": "1/4", "rev-vdW-DF2": [2.74, 2.74, -11.7, -6.8, -3.4], "r²SCAN+rVV10": [3.36, 3.36, -18.2, -12.2, -7.9], "optB88-vdW": [2.87, 2.87, -13.0, -7.9, -4.3], "RPBE": [1.48, 1.48, 1.7, 4.3, 6.1], "log10_prefactor": 17.3}]}, "by_thermodynamics": {"about": "Each reactant's most favourable overall reaction by itself or with the film, whatever its rate, among the calculated solids and this network's gases, by rev-vdW-DF2's free energy at 300 °C.", "PtF6": {"reaction": "1/2 Pt(s) + PtF6(g) → 3/2 PtF4(s)", "electronic energy, and free energy at 200, 300 and 400 °C with each gas at 1 bar, in eV": {"rev-vdW-DF2": [-2.08, -0.97, -0.75, -0.54], "r²SCAN+rVV10": [-2.85, -1.74, -1.52, -1.31], "optB88-vdW": [-2.51, -1.4, -1.18, -0.97], "RPBE": [-0.98, 0.13, 0.35, 0.56]}, "agreement": "The functionals disagree on the sign at 300 °C, where they differ by up to 1.87 eV, or 197% of its mean size."}, "NH3": {"reaction": "NH3(g) → 3/2 H2(g) + 1/2 N2(g)", "electronic energy, and free energy at 200, 300 and 400 °C with each gas at 1 bar, in eV": {"rev-vdW-DF2": [0.84, -0.01, -0.12, -0.24], "r²SCAN+rVV10": [0.99, 0.14, 0.03, -0.09], "optB88-vdW": [0.77, -0.08, -0.19, -0.31], "RPBE": [0.8, -0.05, -0.16, -0.28]}, "agreement": "The functionals disagree on the sign at 300 °C, where they differ by up to 0.22 eV, or 176% of its mean size."}}, "decomposition_in_the_gas": {"method": "Single points in Gaussian bases in our DFT code, on PBE0-D3(BJ) structures, for the single steps that a search with the learned potential OrbMol-v2 found likeliest. Saddles have transition-state theory's rates, and bonds that break without one a ceiling, from rejoining at every collision. The rates are for 10 Pa of the vapour in 100 Pa of N2, and are forward ones alone, so less is lost where the products rejoin. Surfaces, chains and routes of several steps aren't counted, and can be far faster. Against 5 measured rates of silanes' and aluminium alkyls' eliminations at high pressure, the rates were off by a mean factor of 18.1 in ωB97M-V, 19.8 in PBE0-D3(BJ) and 86.0 in r²SCAN-D4. As free-energy barriers, in ωB97M-V, 8 differences between them of over 0.2 eV (0.68 on average) were 29% off, and 100% had the right sign. So ωB97M-V missed our pass mark (tenfold, with differences under 50% off and 85% right in sign). No transition metal's rate was checked, nor the slowing at low pressure. These rates aren't in the simulation.", "PtF6": {"fastest_at_400_°C": "PtF6 → PtF5 + F", "log10 of a ceiling on the calculated channels' forward rate per second at 200, 300 and 400 °C": {"ωB97M-V": [-3.0, -0.1, 1.7], "PBE0-D3(BJ)": [-5.3, -1.9, 0.3], "r²SCAN-D4": [-11.3, -6.4, -3.2], "ωB97M(2)": [-4.5, -1.3, 0.8], "CCSD(T)": [-3.0, -0.2, 1.7]}}, "NH3": {"fastest_at_400_°C": "NH3 → NH2 + H", "log10 of a ceiling on the calculated channels' forward rate per second at 200, 300 and 400 °C": {"ωB97M-V": [-38.2, -29.6, -23.6], "PBE0-D3(BJ)": [-36.8, -28.6, -22.7], "r²SCAN-D4": [-36.3, -28.1, -22.3], "ωB97M(2)": [-38.4, -29.8, -23.8], "CCSD(T)": [-37.9, -29.4, -23.5]}}}}, "simulated_growth": {"about": "Simulated every 25 °C. Growth is the metal's atoms a nm² in the last cycle, and counts from 0.15. It's unlimited, as in chemical vapour deposition, if it's over 30 or if a dose of the precursor by itself still deposits over a quarter as much after 200 to 1,900 s of it, on the shared steps, which lack any traps or routes that this cycle's add. That deposit may then still be changing, by tenfold or more. What one reactant deposits otherwise is named at about that share, and etching is a net loss of the metal. Such rates assume an endless supply of gas. Self-limited growth needn't be saturated, since the cycle may clear the residues that stop a reactant by itself. A window is where growth is self-limited, the metal's share of the deposit is within 9 at.% of the film's, the precursor doesn't go on depositing with its residues, and no foreign solid is named. One is named only if it's favoured at the end of every dose (in unlimited growth, of the precursor's), among the elements and the incomplete set of compounds, nearly all binary, that were calculated. The face also has to hold over one atom a nm² of each of its foreign elements, even if only in whole ligands, so a solid may be favoured within a window too. Of several, the one that gains most for each of its atoms is named, though another may be more stable. Where the cycles swing, and no solid passes that test in all of them, one that passes it in over half of them is named. All four functionals put every checked deposition from a halide, a carbonyl or RuO4 too far uphill, by about half of its enthalpy's mean size, so a lack of growth, or etching, may be false even where they agree.", "doubt": "PtF4 or PtF5 leaves as fast as its vapour pressure in the model allows at 50 to 100 °C in rev-vdW-DF2; 175 to 225 °C in r²SCAN+rVV10; 125 to 150 °C in optB88-vdW. That rate is an upper bound, and the pressure can be several powers of ten off, so any etching, onset or end of growth there is unsure. Whether rev-vdW-DF2 has a window rests on which adsorbates are assumed to crowd each other.", "rev-vdW-DF2": {"outcomes": {"50 to 100 °C": "no growth of Pt", "125 °C": "self-limited growth", "150 to 300 °C": "no growth of Pt", "325 to 650 °C": "etching"}, "°C": [100, 150, 200, 250, 300, 350, 400], "Pt in a cycle": [0.13, 0.026, 0, 0, 0, -0.44, -0.9], "Pt from the precursor alone": [0, 0, 0, 0, 0, -4.3, -4.1], "where_the_layer_swings_from_cycle_to_cycle_so_that_the_last_ones'_mean_is_given": "75 °C", "at_100_°C_where_the_cycles_give_no_growth": {"left_on_each_nm2": {"N*": 5.4, "PtF*": 2.5, "NH*": 0.9, "PtF3*": 0.58}, "most_limiting_step": "PtF* → Pt* + F*, in the dose and purge of NH3. Its barrier on the bare face is 1.09 eV. Made ten times faster both ways, it raises the growth a few cycles later from 0.13 to 1, the most of 17 tried that pile up no residue. Over the last 20 of 200 more cycles the mean growth is 1 with that haste, and 0.13 without. It makes a bare adatom, which real growth may not need."}}, "r²SCAN+rVV10": {"outcomes": {"50 to 100 °C": "no growth of Pt", "125 to 225 °C": "self-limited growth", "250 to 300 °C": "no growth of Pt", "325 to 650 °C": "etching"}, "°C": [100, 150, 200, 250, 300, 350, 400], "Pt in a cycle": [0.0056, 1.7, 3.1, 0, 0, -0.19, -0.29], "Pt from the precursor alone": [0, 0, 0, 0, 0, -4.1, -4.1], "at_100_°C_where_the_cycles_give_no_growth": {"left_on_each_nm2": {"N*": 6.1, "PtF3*": 4.5, "NH*": 0.62}, "most_limiting_step": "NH3* + F* → NH2* + HF*, in the dose and purge of NH3. Its barrier on the bare face is 0.65 eV. Made ten times faster both ways, it raises the growth a few cycles later from 0.0054 to 0.019, the most of 13 tried that pile up no residue. Over the last 20 of 200 more cycles the mean growth is 0.017 with that haste, and 0.005 without."}}, "optB88-vdW": {"outcomes": {"50 to 75 °C": "no growth of Pt", "100 to 175 °C": "self-limited growth", "200 to 275 °C": "no growth of Pt", "300 to 650 °C": "etching"}, "°C": [100, 150, 200, 250, 300, 350, 400], "Pt in a cycle": [0.65, 2.5, 0, 0, -0.16, -0.32, -0.7], "Pt from the precursor alone": [0, 0, 0, 0, -4.0, -4.2, -4.2], "at_75_°C_where_the_cycles_give_no_growth": {"left_on_each_nm2": {"N*": 5.5, "PtF3*": 4.2, "PtF*": 0.42, "NH*": 0.058}, "most_limiting_step": "NH3* + F* → NH2* + HF*, in the dose and purge of NH3. Its barrier on the bare face is 0.53 eV. Made ten times faster both ways, it raises the growth a few cycles later from 0.013 to 0.047, the most of 15 tried that pile up no residue. Over the last 20 of 200 more cycles the mean growth is 0.087 with that haste, and 0.014 without."}}, "RPBE": {"outcomes": {"50 to 100 °C": "no growth of Pt, with solid PtF4 favoured", "125 to 650 °C": "etching"}, "°C": [100, 150, 200, 250, 300, 350, 400], "Pt in a cycle": [-0.047, -1.9, -3.1, -9.1, -210, -3300, -47000], "Pt from the precursor alone": [0, 0, -0.11, -10, -220, -3400, -47000], "at_100_°C_where_the_cycles_give_no_growth": {"left_on_each_nm2": {"F*": 8.5, "N*": 5.5}}}, "rev-vdW-DF2, if every adsorbate crowds every other": {"50 °C": "no growth of Pt, with solid PtF4 favoured", "75 to 300 °C": "no growth of Pt", "325 to 650 °C": "etching"}, "rev-vdW-DF2, if a metal atom can join or leave the film with one halogen, as at a kink": {"50 to 100 °C": "self-limited growth", "125 to 650 °C": "etching"}}, "one_simulated_cycle": {"about": "Cycle 6 of rev-vdW-DF2's simulation at 125 °C, on each nm². Only the largest amounts are given.", "doses": [{"dose": "PtF6", "gases_given_off_less_taken_up": {"PtF6(g)": -7.1, "PtF4(g)": 6.5, "HF(g)": 0.12}, "left_after_its_purge": {"F*": 11, "N*": 6.0, "PtF6*": 0.9, "NH*": 0.15}}, {"dose": "NH3", "gases_given_off_less_taken_up": {"HF(g)": 16, "NH3(g)": -5.5, "N2(g)": 2.7}, "left_after_its_purge": {"N*": 5.9, "PtF*": 0.34, "NH*": 0.26}}]}, "simulated_window_up_to_400_°C": {"rev-vdW-DF2": "125 °C", "r²SCAN+rVV10": "125 to 225 °C", "optB88-vdW": "100 to 175 °C", "RPBE": "none", "agreement": "The functionals disagree on whether there is one.", "rev-vdW-DF2, if every adsorbate crowds every other": "none", "rev-vdW-DF2, if a metal atom can join or leave the film with one halogen, as at a kink": "50 to 100 °C", "caveat": "Within rev-vdW-DF2's window, a long dose of the precursor by itself favours solid PtF5. It might go on decomposing on that solid, which the model can't show, so a real window may end far lower.", "solids_within_a_cycle": "At 125 °C rev-vdW-DF2 favours solid PtF5 after PtF6, by 0.21 eV an atom. The model keeps such atoms on top, for another dose to remove, so a real film may be less pure, or that solid."}}